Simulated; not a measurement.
{"series": "Pd in place of an atom near conductors' faces", "what_changes": "the face and the site", "about": "These values are gathered from the members' own records, and the series may have further members that aren't given here. A pair of members is compared in the methods that have both. The methods disagree on it if two put it in opposite orders, each by more than any stated margin, and it's otherwise too close to tell if one is within that margin. Signs are counted likewise. A percentage is null where the mean size is within the margin. Agreement between methods doesn't show that they're right.", "quantities": [{"quantity": "the formation energy at the inner site, in eV", "methods_and_checks": ["Plane-wave PAW DFT in VASP 6.6.1, with its usual datasets at 450 eV. rev-vdW-DF2 made the structures, from the proposals of the learned potential PET-MAD. RPBE, BEEF-vdW and r²SCAN+rVV10 are single points on those, with all lengths scaled to each one's own lattice. The face is an ideal one, in a small cell with no other defect, and energies are electronic unless they say otherwise. The outer site is that element's outermost, and the inner one the deepest that was calculated on the same sublattice, each with its depth under the face's outermost atoms. B, C, N, O, P, S, the halogens, Ga, As, In and Sb are counted from their hydrides less H2, H from H2, Mn from its free atom, and the rest from their solids. Our check against measurements, mostly quoted ones, had only lone atoms in pure metals, with no halogen and only two on a lattice site. It added the interstitials' zero-point energies. For the deepest H's energy against the enthalpy of solution in the bulk, in 14 cases (H), rev-vdW-DF2 was off by a mean 0.11 eV (24% of their mean size), and by 21% in the changes between them, which met our mark. The first figure is 42% in RPBE, 52% in BEEF-vdW and 23% in r²SCAN+rVV10. For the face's state against the deepest, beside the enthalpy of segregation, in 15 cases (C, S, Si and H), rev-vdW-DF2 was off by a mean 0.29 eV (23% of their mean size), and by 56% in the changes between them, which missed our mark. The first figure is 25% in RPBE, 25% in BEEF-vdW and 30% in r²SCAN+rVV10. Those on a lattice site were off by 0.70 eV (50%) and 0.75 eV (79%), against measurements that we had marked beforehand as weak."], "members": [{"member": "Al at 0.0 and 4.1 Å in CoAl(110)", "note": "The state at 2.1 Å is 0.03 eV lower with spin in rev-vdW-DF2, with a moment of 2.6 μB. Every method's energy includes that gain, and the structure wasn't relaxed with it.", "rev-vdW-DF2": 2.09, "RPBE": 2.03, "BEEF-vdW": 2.19, "r²SCAN+rVV10": 2.53}, {"member": "Al at 0.0 and 4.2 Å in NiAl(110)"}, {"member": "Al at 0.0 and 4.3 Å in RhAl(110)", "rev-vdW-DF2": 2.5, "RPBE": 2.41, "BEEF-vdW": 2.42, "r²SCAN+rVV10": 2.79}, {"member": "Al at 0.0 and 4.4 Å in IrAl(110)", "rev-vdW-DF2": 3.07, "RPBE": 3.04, "BEEF-vdW": 3.07, "r²SCAN+rVV10": 3.46}, {"member": "Al at 0.0 and 4.7 Å in Al(111)", "rev-vdW-DF2": -1.45, "RPBE": -1.45, "BEEF-vdW": -1.4, "r²SCAN+rVV10": -1.44}, {"member": "Al at 0.0 and 4.7 Å in θ-CuAl₂(001)", "note": "At 0.0 Å the guest lies 0.9 Å off the site, beside or over the vacancy, rather than in it.", "rev-vdW-DF2": -0.8, "BEEF-vdW": -0.8}, {"member": "Al at 0.0 and 4.9 Å in Al₃Sc(111)"}, {"member": "Al at 0.0 and 5.3 Å in Al₃Ta(110)", "rev-vdW-DF2": -0.3}, {"member": "Al at 0.0 and 5.4 Å in Al₃Ti(110)", "rev-vdW-DF2": -0.2, "BEEF-vdW": -0.08, "r²SCAN+rVV10": -0.1}, {"member": "Al at 0.0 and 5.5 Å in γ-TiAl(110)", "BEEF-vdW": -0.2, "r²SCAN+rVV10": -0.2}, {"member": "Al at 0.0 and 5.8 Å in RuAl(100)", "rev-vdW-DF2": 2.25, "RPBE": 2.26, "BEEF-vdW": 2.4, "r²SCAN+rVV10": 2.5}, {"member": "Co at 0.0 and 4.0 Å in Co(0001)"}, {"member": "Co at 0.1 and 4.3 Å in CoSi(100)", "note": "The clean slab may be a magnet, as its test with spin gave no usable energy.", "r²SCAN+rVV10": 0.7}, {"member": "Co at 0.2 and 4.1 Å in CoAl(110)", "BEEF-vdW": -0.04, "r²SCAN+rVV10": -0.2}, {"member": "Co at 0.7 and 3.8 Å in CoSi₂(111)"}, {"member": "Cu at 0.0 and 4.1 Å in Cu(111)"}, {"member": "Cu at 0.0 and 5.4 Å in Cu(100)", "rev-vdW-DF2": -0.4}, {"member": "Cu at 1.0 and 3.5 Å in θ-CuAl₂(001)", "rev-vdW-DF2": -1.23, "RPBE": -1.21, "BEEF-vdW": -1.12, "r²SCAN+rVV10": -1.18}, {"member": "Ir at 0.0 and 4.4 Å in Ir(111)"}, {"member": "Ir at 0.0 and 4.6 Å in Ir(211)"}, {"member": "Ir at 0.3 and 4.4 Å in IrAl(110)"}, {"member": "Ir at 0.6 and 3.5 Å in IrSi(011)", "RPBE": -0.07, "BEEF-vdW": 0.04, "r²SCAN+rVV10": -0.04}, {"member": "Mo at 0.0 and 4.0 Å in Mo(321)"}, {"member": "Mo at 0.0 and 4.4 Å in Mo(110)"}, {"member": "Mo at 0.0 and 4.6 Å in Mo(100)", "r²SCAN+rVV10": 0.9}, {"member": "Mo at 0.1 and 4.6 Å in tetragonal MoSi₂(110)", "rev-vdW-DF2": 1.99, "RPBE": 2.06, "BEEF-vdW": 2.21, "r²SCAN+rVV10": 2.36}, {"member": "Mo at 0.6 and 4.1 Å in Mo₃Si(110)", "rev-vdW-DF2": 1.25, "RPBE": 1.27, "BEEF-vdW": 1.35, "r²SCAN+rVV10": 1.4}, {"member": "Mo at 1.1 and 5.0 Å in tetragonal MoSi₂(112)", "note": "The state at 1.1 Å isn't the lowest that was found. A structure with one of the film's atoms moved by over 1.5 Å lies 0.36 eV lower, in rev-vdW-DF2 on the structures' mesh, and such structures weren't sought for themselves.", "rev-vdW-DF2": 1.63, "RPBE": 1.69, "BEEF-vdW": 1.83, "r²SCAN+rVV10": 1.99}, {"member": "Mo at 1.2 and 4.6 Å in hexagonal MoSi₂(10-11)", "rev-vdW-DF2": 1.34, "RPBE": 1.37, "BEEF-vdW": 1.52, "r²SCAN+rVV10": 1.54}, {"member": "N at 0.0 and 4.3 Å in TiN(100)", "note": "At 0.0 Å the guest lies 1.3 Å off the site, beside or over the vacancy, rather than in it.", "rev-vdW-DF2": 6.26, "RPBE": 5.45, "BEEF-vdW": 5.96, "r²SCAN+rVV10": 6.53}, {"member": "Nb at 0.0 and 4.6 Å in Nb(110)"}, {"member": "Nb at 0.7 and 4.1 Å in NbSi₂(10-12)", "rev-vdW-DF2": 1.73, "RPBE": 1.72, "BEEF-vdW": 1.84, "r²SCAN+rVV10": 1.98}, {"member": "Ni at 0.0 and 4.0 Å in Ni(111)"}, {"member": "Ni at 0.0 and 4.4 Å in δ-Ni₂Si(100)", "note": "The clean slab may be a magnet, as its test with spin gave no usable energy.", "rev-vdW-DF2": 0.05, "RPBE": 0.04}, {"member": "Ni at 0.0 and 5.2 Å in Ni(100)", "RPBE": 0.2}, {"member": "Ni at 0.1 and 5.0 Å in NiSi(010)"}, {"member": "Ni at 0.2 and 4.2 Å in NiAl(110)", "RPBE": -0.2, "BEEF-vdW": -0.09}, {"member": "Ni at 0.3 and 4.0 Å in NiSi(111)"}, {"member": "Ni at 0.7 and 3.8 Å in NiSi₂(111)"}, {"member": "Ni at 1.4 and 4.3 Å in NiAl(100)", "note": "The clean slab may be a magnet, as its test with spin gave no usable energy."}, {"member": "Pt at 1.0 and 4.0 Å in PtSi(011)"}, {"member": "Rh at 0.0 and 3.7 Å in Rh(100)", "BEEF-vdW": 0.3}, {"member": "Rh at 0.0 and 4.3 Å in Rh(111)", "rev-vdW-DF2": 0.3}, {"member": "Rh at 0.0 and 4.5 Å in Rh(211)", "rev-vdW-DF2": 0.3}, {"member": "Rh at 0.0 and 5.2 Å in Rh(110)", "BEEF-vdW": 0.3}, {"member": "Rh at 0.2 and 4.3 Å in RhAl(110)"}, {"member": "Rh at 0.5 and 3.3 Å in MnP-type RhSi(011)", "BEEF-vdW": 0.5}, {"member": "Ru at 0.0 and 3.9 Å in Ru(10-15)"}, {"member": "Ru at 0.0 and 4.2 Å in Ru(0001)"}, {"member": "Ru at 0.0 and 4.4 Å in Ru(10-11)"}, {"member": "Ru at 0.0 and 4.6 Å in Ru(10-10)"}, {"member": "Ru at 1.3 and 4.3 Å in RuAl(100)"}, {"member": "Sc at 0.0 and 4.8 Å in ScSi(010)", "rev-vdW-DF2": 1.5, "RPBE": 1.36, "BEEF-vdW": 1.41, "r²SCAN+rVV10": 1.71}, {"member": "Sc at 0.2 and 4.9 Å in Al₃Sc(111)", "rev-vdW-DF2": 1.25, "RPBE": 1.06, "BEEF-vdW": 1.24, "r²SCAN+rVV10": 1.43}, {"member": "Si at 0.0 and 3.2 Å in Mo₃Si(110)", "rev-vdW-DF2": 1.29, "RPBE": 1.38, "BEEF-vdW": 1.51, "r²SCAN+rVV10": 1.51}, {"member": "Si at 0.0 and 4.1 Å in NbSi₂(10-12)", "note": "The state at 0.0 Å isn't the lowest that was found. A structure with the guest over 2.4 Å from the site lies 0.15 eV lower, in rev-vdW-DF2 on the structures' mesh, and such structures weren't sought for themselves.", "rev-vdW-DF2": 1.39, "RPBE": 1.4, "BEEF-vdW": 1.54, "r²SCAN+rVV10": 1.56}, {"member": "Si at 0.0 and 4.2 Å in CsCl-type RuSi(110)", "rev-vdW-DF2": 2.25, "RPBE": 2.28, "BEEF-vdW": 2.3, "r²SCAN+rVV10": 2.49}, {"member": "Si at 0.0 and 4.2 Å in MnP-type RhSi(011)", "rev-vdW-DF2": 3.01, "RPBE": 2.94, "BEEF-vdW": 2.91, "r²SCAN+rVV10": 3.22}, {"member": "Si at 0.0 and 4.2 Å in TaSi₂(10-12)", "rev-vdW-DF2": 1.19, "RPBE": 1.19, "BEEF-vdW": 1.34, "r²SCAN+rVV10": 1.37}, {"member": "Si at 0.0 and 4.4 Å in C54-TiSi₂(111)", "note": "The state at 0.0 Å isn't the lowest that was found. A structure with the guest over 2.4 Å from the site lies 0.41 eV lower, in rev-vdW-DF2 on the structures' mesh, and such structures weren't sought for themselves. The state at 0.6 Å isn't the lowest that was found. A structure with one of the film's atoms moved by over 1.5 Å lies 0.63 eV lower, in rev-vdW-DF2 on the structures' mesh, and such structures weren't sought for themselves.", "rev-vdW-DF2": 0.7}, {"member": "Si at 0.0 and 4.4 Å in CoSi(100)", "note": "The clean slab may be a magnet, as its test with spin gave no usable energy.", "rev-vdW-DF2": 2.11, "RPBE": 2.1, "BEEF-vdW": 2.25, "r²SCAN+rVV10": 2.44}, {"member": "Si at 0.0 and 4.4 Å in tetragonal MoSi₂(112)", "note": "The state at 0.0 Å isn't the lowest that was found. A structure with the guest over 2.4 Å from the site lies 0.66 eV lower, in rev-vdW-DF2 on the structures' mesh, and such structures weren't sought for themselves.", "rev-vdW-DF2": 2.17, "RPBE": 2.21, "BEEF-vdW": 2.35, "r²SCAN+rVV10": 2.44}, {"member": "Si at 0.0 and 4.4 Å in tetragonal WSi₂(112)", "note": "The state at 0.0 Å isn't the lowest that was found. A structure with the guest over 2.4 Å from the site lies 0.54 eV lower, in rev-vdW-DF2 on the structures' mesh, and such structures weren't sought for themselves.", "rev-vdW-DF2": 1.93, "RPBE": 1.97, "BEEF-vdW": 2.11, "r²SCAN+rVV10": 2.2}, {"member": "Si at 0.0 and 4.5 Å in IrSi(011)", "note": "The state at 1.5 Å has a whole plane of the film shifted sideways by 0.3 Å, so its energy may depend on the slab's size. The state at 4.5 Å has a whole plane of the film shifted sideways by 0.5 Å, so its energy may depend on the slab's size.", "rev-vdW-DF2": 3.02, "RPBE": 3.0, "BEEF-vdW": 3.12, "r²SCAN+rVV10": 3.32}, {"member": "Si at 0.0 and 4.5 Å in hexagonal MoSi₂(10-11)", "rev-vdW-DF2": 1.31, "RPBE": 1.39, "BEEF-vdW": 1.53, "r²SCAN+rVV10": 1.53}, {"member": "Si at 0.0 and 4.5 Å in tetragonal MoSi₂(110)", "rev-vdW-DF2": 2.25, "RPBE": 2.27, "BEEF-vdW": 2.43, "r²SCAN+rVV10": 2.59}, {"member": "Si at 0.0 and 4.6 Å in C54-TiSi₂(131)", "rev-vdW-DF2": 1.13, "RPBE": 1.1, "BEEF-vdW": 1.28, "r²SCAN+rVV10": 1.26}, {"member": "Si at 0.0 and 4.6 Å in NiSi₂(111)", "BEEF-vdW": -0.5}, {"member": "Si at 0.0 and 4.9 Å in NiSi(111)", "rev-vdW-DF2": 1.34, "RPBE": 1.2, "BEEF-vdW": 1.19, "r²SCAN+rVV10": 1.45}, {"member": "Si at 0.0 and 5.0 Å in NiSi(010)", "note": "The state at 1.6 Å has one of the film's atoms 1.4 Å off its site, so its energy includes that rearrangement.", "rev-vdW-DF2": 1.45, "RPBE": 1.35, "BEEF-vdW": 1.38, "r²SCAN+rVV10": 1.57}, {"member": "Si at 0.0 and 5.1 Å in PtSi(011)", "RPBE": 0.9}, {"member": "Si at 0.0 and 5.4 Å in C49-TiSi₂(021)", "note": "The state at 0.0 Å isn't the lowest that was found. A structure with the guest over 2.4 Å from the site lies 0.06 eV lower, in rev-vdW-DF2 on the structures' mesh, and such structures weren't sought for themselves.", "r²SCAN+rVV10": 0.6}, {"member": "Si at 0.0 and 6.1 Å in CoSi₂(111)"}, {"member": "Si at 0.4 and 5.4 Å in ScSi(010)", "note": "The state at 5.4 Å may be a magnet, as its test with spin gave no usable energy.", "BEEF-vdW": 0.6}, {"member": "Si at 0.6 and 3.5 Å in δ-Ni₂Si(100)", "note": "The clean slab may be a magnet, as its test with spin gave no usable energy. The state at 3.1 Å has a whole plane of the film shifted sideways by 0.3 Å, so its energy may depend on the slab's size.", "rev-vdW-DF2": 2.18, "RPBE": 2.09, "BEEF-vdW": 2.17, "r²SCAN+rVV10": 2.45}, {"member": "Ta at 0.0 and 4.6 Å in Ta(110)"}, {"member": "Ta at 0.6 and 3.7 Å in ε-TaN(10-11)", "note": "The state at 0.9 Å has one of the film's atoms 1.3 Å off its site, so its energy includes that rearrangement. The state at 3.7 Å isn't the lowest that was found. A structure with one of the film's atoms moved by over 1.5 Å lies 1.73 eV lower, in rev-vdW-DF2 on the structures' mesh, and such structures weren't sought for themselves.", "rev-vdW-DF2": 5.24, "RPBE": 4.88, "BEEF-vdW": 4.97, "r²SCAN+rVV10": 5.45}, {"member": "Ta at 0.8 and 4.2 Å in TaSi₂(10-12)", "rev-vdW-DF2": 1.82, "RPBE": 1.81, "BEEF-vdW": 1.96, "r²SCAN+rVV10": 2.09}, {"member": "Ta at 1.3 and 4.0 Å in Al₃Ta(110)", "rev-vdW-DF2": -0.02, "RPBE": -0.04, "BEEF-vdW": 0.07}, {"member": "Ti at 0.0 and 4.5 Å in Ti(0001)", "note": "The clean slab is 0.02 eV lower with spin in rev-vdW-DF2, with a moment of 5.1 μB. Every method's energy includes that gain, and the structure wasn't relaxed with it.", "rev-vdW-DF2": -1.0}, {"member": "Ti at 0.0 and 4.6 Å in C54-TiSi₂(131)", "rev-vdW-DF2": 1.21, "RPBE": 1.12, "BEEF-vdW": 1.27, "r²SCAN+rVV10": 1.34}, {"member": "Ti at 0.2 and 4.2 Å in TiN(100)", "note": "The state at 2.2 Å may be a magnet, as its test with spin gave no usable energy.", "rev-vdW-DF2": 6.3, "RPBE": 5.91, "BEEF-vdW": 6.05, "r²SCAN+rVV10": 6.28}, {"member": "Ti at 0.4 and 5.1 Å in TiSi(210)", "rev-vdW-DF2": 1.73, "RPBE": 1.65, "BEEF-vdW": 1.77, "r²SCAN+rVV10": 1.92}, {"member": "Ti at 1.0 and 4.5 Å in C49-TiSi₂(021)", "rev-vdW-DF2": 2.42, "RPBE": 2.31, "BEEF-vdW": 2.54, "r²SCAN+rVV10": 2.67}, {"member": "Ti at 1.0 and 4.7 Å in C54-TiSi₂(111)", "rev-vdW-DF2": 1.64, "RPBE": 1.56, "BEEF-vdW": 1.7, "r²SCAN+rVV10": 1.81}, {"member": "Ti at 1.3 and 4.0 Å in Al₃Ti(110)", "rev-vdW-DF2": -0.09, "BEEF-vdW": -0.05, "r²SCAN+rVV10": 0.04}, {"member": "Ti at 1.3 and 4.2 Å in γ-TiAl(110)"}, {"member": "W at 0.0 and 4.4 Å in W(110)", "rev-vdW-DF2": 1.2, "RPBE": 1.25, "BEEF-vdW": 1.34, "r²SCAN+rVV10": 1.4}, {"member": "W at 1.2 and 5.1 Å in tetragonal WSi₂(112)", "rev-vdW-DF2": 1.19, "RPBE": 1.23, "BEEF-vdW": 1.37, "r²SCAN+rVV10": 1.47}, {"member": "Zr at 1.1 and 4.6 Å in ZrSi₂(021)", "rev-vdW-DF2": 2.91, "RPBE": 2.76, "BEEF-vdW": 2.97, "r²SCAN+rVV10": 3.14}]}, {"quantity": "the energy at the outer site over that at the inner, in eV", "methods_and_checks": ["Plane-wave PAW DFT in VASP 6.6.1, with its usual datasets at 450 eV. rev-vdW-DF2 made the structures, from the proposals of the learned potential PET-MAD. RPBE, BEEF-vdW and r²SCAN+rVV10 are single points on those, with all lengths scaled to each one's own lattice. The face is an ideal one, in a small cell with no other defect, and energies are electronic unless they say otherwise. The outer site is that element's outermost, and the inner one the deepest that was calculated on the same sublattice, each with its depth under the face's outermost atoms. B, C, N, O, P, S, the halogens, Ga, As, In and Sb are counted from their hydrides less H2, H from H2, Mn from its free atom, and the rest from their solids. Our check against measurements, mostly quoted ones, had only lone atoms in pure metals, with no halogen and only two on a lattice site. It added the interstitials' zero-point energies. For the deepest H's energy against the enthalpy of solution in the bulk, in 14 cases (H), rev-vdW-DF2 was off by a mean 0.11 eV (24% of their mean size), and by 21% in the changes between them, which met our mark. The first figure is 42% in RPBE, 52% in BEEF-vdW and 23% in r²SCAN+rVV10. For the face's state against the deepest, beside the enthalpy of segregation, in 15 cases (C, S, Si and H), rev-vdW-DF2 was off by a mean 0.29 eV (23% of their mean size), and by 56% in the changes between them, which missed our mark. The first figure is 25% in RPBE, 25% in BEEF-vdW and 30% in r²SCAN+rVV10. Those on a lattice site were off by 0.70 eV (50%) and 0.75 eV (79%), against measurements that we had marked beforehand as weak."], "members": [{"member": "Al at 0.0 and 4.1 Å in CoAl(110)", "note": "The state at 2.1 Å is 0.03 eV lower with spin in rev-vdW-DF2, with a moment of 2.6 μB. Every method's energy includes that gain, and the structure wasn't relaxed with it.", "r²SCAN+rVV10": -0.8}, {"member": "Al at 0.0 and 4.2 Å in NiAl(110)", "RPBE": -0.03, "BEEF-vdW": -0.07}, {"member": "Al at 0.0 and 4.3 Å in RhAl(110)", "BEEF-vdW": -0.73}, {"member": "Al at 0.0 and 4.4 Å in IrAl(110)", "RPBE": -1.0, "BEEF-vdW": -1.0}, {"member": "Al at 0.0 and 4.7 Å in Al(111)", "rev-vdW-DF2": 0.03, "RPBE": -0.04, "BEEF-vdW": -0.06, "r²SCAN+rVV10": -0.06}, {"member": "Al at 0.0 and 4.7 Å in θ-CuAl₂(001)", "note": "At 0.0 Å the guest lies 0.9 Å off the site, beside or over the vacancy, rather than in it.", "rev-vdW-DF2": 0.06, "RPBE": -0.06, "BEEF-vdW": -0.06, "r²SCAN+rVV10": 0.0}, {"member": "Al at 0.0 and 4.9 Å in Al₃Sc(111)"}, {"member": "Al at 0.0 and 5.3 Å in Al₃Ta(110)", "rev-vdW-DF2": 0.0, "r²SCAN+rVV10": -0.02}, {"member": "Al at 0.0 and 5.4 Å in Al₃Ti(110)", "rev-vdW-DF2": -0.1, "BEEF-vdW": -0.3}, {"member": "Al at 0.0 and 5.5 Å in γ-TiAl(110)", "rev-vdW-DF2": -0.14, "r²SCAN+rVV10": -0.2}, {"member": "Al at 0.0 and 5.8 Å in RuAl(100)", "rev-vdW-DF2": -1.09, "RPBE": -1.24, "BEEF-vdW": -1.39, "r²SCAN+rVV10": -1.0}, {"member": "Co at 0.0 and 4.0 Å in Co(0001)", "rev-vdW-DF2": -0.65}, {"member": "Co at 0.1 and 4.3 Å in CoSi(100)", "note": "The clean slab may be a magnet, as its test with spin gave no usable energy.", "rev-vdW-DF2": -1.3, "RPBE": -1.32, "BEEF-vdW": -1.4, "r²SCAN+rVV10": -1.47}, {"member": "Co at 0.2 and 4.1 Å in CoAl(110)", "BEEF-vdW": -1.05, "r²SCAN+rVV10": -1.16}, {"member": "Co at 0.7 and 3.8 Å in CoSi₂(111)", "rev-vdW-DF2": -0.6, "BEEF-vdW": -0.62, "r²SCAN+rVV10": -0.62}, {"member": "Cu at 0.0 and 4.1 Å in Cu(111)", "rev-vdW-DF2": -0.06, "RPBE": -0.1, "BEEF-vdW": -0.08}, {"member": "Cu at 0.0 and 5.4 Å in Cu(100)", "rev-vdW-DF2": 0.03, "RPBE": -0.02, "BEEF-vdW": 0.0, "r²SCAN+rVV10": -0.08}, {"member": "Cu at 1.0 and 3.5 Å in θ-CuAl₂(001)", "BEEF-vdW": -0.17}, {"member": "Ir at 0.0 and 4.4 Å in Ir(111)", "RPBE": -0.6}, {"member": "Ir at 0.0 and 4.6 Å in Ir(211)", "rev-vdW-DF2": -1.07, "RPBE": -1.09, "BEEF-vdW": -1.12, "r²SCAN+rVV10": -1.08}, {"member": "Ir at 0.3 and 4.4 Å in IrAl(110)", "BEEF-vdW": -0.73}, {"member": "Ir at 0.6 and 3.5 Å in IrSi(011)", "BEEF-vdW": -0.17, "r²SCAN+rVV10": -0.14}, {"member": "Mo at 0.0 and 4.0 Å in Mo(321)", "rev-vdW-DF2": -1.57, "RPBE": -1.67, "BEEF-vdW": -1.72, "r²SCAN+rVV10": -1.67}, {"member": "Mo at 0.0 and 4.4 Å in Mo(110)", "rev-vdW-DF2": -1.29, "RPBE": -1.32, "BEEF-vdW": -1.38, "r²SCAN+rVV10": -1.31}, {"member": "Mo at 0.0 and 4.6 Å in Mo(100)", "rev-vdW-DF2": -2.06, "RPBE": -2.11, "BEEF-vdW": -2.15, "r²SCAN+rVV10": -2.06}, {"member": "Mo at 0.1 and 4.6 Å in tetragonal MoSi₂(110)", "rev-vdW-DF2": -2.94, "RPBE": -2.86, "BEEF-vdW": -2.92, "r²SCAN+rVV10": -3.23}, {"member": "Mo at 0.6 and 4.1 Å in Mo₃Si(110)", "rev-vdW-DF2": -1.41, "RPBE": -1.41, "BEEF-vdW": -1.45, "r²SCAN+rVV10": -1.43}, {"member": "Mo at 1.1 and 5.0 Å in tetragonal MoSi₂(112)", "note": "The state at 1.1 Å isn't the lowest that was found. A structure with one of the film's atoms moved by over 1.5 Å lies 0.36 eV lower, in rev-vdW-DF2 on the structures' mesh, and such structures weren't sought for themselves.", "RPBE": -0.86, "r²SCAN+rVV10": -0.95}, {"member": "Mo at 1.2 and 4.6 Å in hexagonal MoSi₂(10-11)"}, {"member": "N at 0.0 and 4.3 Å in TiN(100)", "note": "At 0.0 Å the guest lies 1.3 Å off the site, beside or over the vacancy, rather than in it.", "rev-vdW-DF2": -4.47, "RPBE": -4.49, "BEEF-vdW": -4.62, "r²SCAN+rVV10": -4.56}, {"member": "Nb at 0.0 and 4.6 Å in Nb(110)"}, {"member": "Nb at 0.7 and 4.1 Å in NbSi₂(10-12)", "rev-vdW-DF2": -1.43, "RPBE": -1.42, "BEEF-vdW": -1.51, "r²SCAN+rVV10": -1.57}, {"member": "Ni at 0.0 and 4.0 Å in Ni(111)", "RPBE": -0.5}, {"member": "Ni at 0.0 and 4.4 Å in δ-Ni₂Si(100)", "note": "The clean slab may be a magnet, as its test with spin gave no usable energy."}, {"member": "Ni at 0.0 and 5.2 Å in Ni(100)", "RPBE": -0.57}, {"member": "Ni at 0.1 and 5.0 Å in NiSi(010)", "BEEF-vdW": -0.65, "r²SCAN+rVV10": -0.65}, {"member": "Ni at 0.2 and 4.2 Å in NiAl(110)", "r²SCAN+rVV10": -0.6}, {"member": "Ni at 0.3 and 4.0 Å in NiSi(111)"}, {"member": "Ni at 0.7 and 3.8 Å in NiSi₂(111)"}, {"member": "Ni at 1.4 and 4.3 Å in NiAl(100)", "note": "The clean slab may be a magnet, as its test with spin gave no usable energy.", "rev-vdW-DF2": -0.02, "RPBE": -0.02, "BEEF-vdW": -0.03, "r²SCAN+rVV10": 0.01}, {"member": "Pt at 1.0 and 4.0 Å in PtSi(011)", "rev-vdW-DF2": 0.08, "RPBE": 0.08, "BEEF-vdW": 0.08, "r²SCAN+rVV10": 0.09}, {"member": "Rh at 0.0 and 3.7 Å in Rh(100)", "RPBE": -0.57}, {"member": "Rh at 0.0 and 4.3 Å in Rh(111)", "r²SCAN+rVV10": -0.5}, {"member": "Rh at 0.0 and 4.5 Å in Rh(211)"}, {"member": "Rh at 0.0 and 5.2 Å in Rh(110)", "BEEF-vdW": -0.62}, {"member": "Rh at 0.2 and 4.3 Å in RhAl(110)"}, {"member": "Rh at 0.5 and 3.3 Å in MnP-type RhSi(011)", "rev-vdW-DF2": -0.2, "RPBE": -0.19}, {"member": "Ru at 0.0 and 3.9 Å in Ru(10-15)", "rev-vdW-DF2": -1.11, "RPBE": -1.14, "BEEF-vdW": -1.18, "r²SCAN+rVV10": -1.13}, {"member": "Ru at 0.0 and 4.2 Å in Ru(0001)", "r²SCAN+rVV10": -0.73}, {"member": "Ru at 0.0 and 4.4 Å in Ru(10-11)", "rev-vdW-DF2": -1.02, "BEEF-vdW": -1.06, "r²SCAN+rVV10": -1.05}, {"member": "Ru at 0.0 and 4.6 Å in Ru(10-10)", "r²SCAN+rVV10": -0.9}, {"member": "Ru at 1.3 and 4.3 Å in RuAl(100)", "r²SCAN+rVV10": 0.5}, {"member": "Sc at 0.0 and 4.8 Å in ScSi(010)", "rev-vdW-DF2": -0.65, "RPBE": -0.7}, {"member": "Sc at 0.2 and 4.9 Å in Al₃Sc(111)", "RPBE": -0.62}, {"member": "Si at 0.0 and 3.2 Å in Mo₃Si(110)", "rev-vdW-DF2": 0.06, "RPBE": -0.19, "r²SCAN+rVV10": 0.07}, {"member": "Si at 0.0 and 4.1 Å in NbSi₂(10-12)", "note": "The state at 0.0 Å isn't the lowest that was found. A structure with the guest over 2.4 Å from the site lies 0.15 eV lower, in rev-vdW-DF2 on the structures' mesh, and such structures weren't sought for themselves.", "rev-vdW-DF2": -0.4, "RPBE": -0.6}, {"member": "Si at 0.0 and 4.2 Å in CsCl-type RuSi(110)", "RPBE": -1.04, "BEEF-vdW": -1.06}, {"member": "Si at 0.0 and 4.2 Å in MnP-type RhSi(011)", "rev-vdW-DF2": -1.17, "RPBE": -1.32, "BEEF-vdW": -1.38, "r²SCAN+rVV10": -1.27}, {"member": "Si at 0.0 and 4.2 Å in TaSi₂(10-12)", "BEEF-vdW": -0.5}, {"member": "Si at 0.0 and 4.4 Å in C54-TiSi₂(111)", "note": "The state at 0.0 Å isn't the lowest that was found. A structure with the guest over 2.4 Å from the site lies 0.41 eV lower, in rev-vdW-DF2 on the structures' mesh, and such structures weren't sought for themselves. The state at 0.6 Å isn't the lowest that was found. A structure with one of the film's atoms moved by over 1.5 Å lies 0.63 eV lower, in rev-vdW-DF2 on the structures' mesh, and such structures weren't sought for themselves."}, {"member": "Si at 0.0 and 4.4 Å in CoSi(100)", "note": "The clean slab may be a magnet, as its test with spin gave no usable energy."}, {"member": "Si at 0.0 and 4.4 Å in tetragonal MoSi₂(112)", "note": "The state at 0.0 Å isn't the lowest that was found. A structure with the guest over 2.4 Å from the site lies 0.66 eV lower, in rev-vdW-DF2 on the structures' mesh, and such structures weren't sought for themselves.", "rev-vdW-DF2": -1.81, "RPBE": -2.07, "BEEF-vdW": -2.16, "r²SCAN+rVV10": -1.99}, {"member": "Si at 0.0 and 4.4 Å in tetragonal WSi₂(112)", "note": "The state at 0.0 Å isn't the lowest that was found. A structure with the guest over 2.4 Å from the site lies 0.54 eV lower, in rev-vdW-DF2 on the structures' mesh, and such structures weren't sought for themselves.", "rev-vdW-DF2": -1.74, "RPBE": -2.0, "BEEF-vdW": -2.09, "r²SCAN+rVV10": -1.94}, {"member": "Si at 0.0 and 4.5 Å in IrSi(011)", "note": "The state at 1.5 Å has a whole plane of the film shifted sideways by 0.3 Å, so its energy may depend on the slab's size. The state at 4.5 Å has a whole plane of the film shifted sideways by 0.5 Å, so its energy may depend on the slab's size.", "rev-vdW-DF2": -1.11, "RPBE": -1.27, "BEEF-vdW": -1.47, "r²SCAN+rVV10": -1.28}, {"member": "Si at 0.0 and 4.5 Å in hexagonal MoSi₂(10-11)", "rev-vdW-DF2": -0.8, "RPBE": -1.1, "BEEF-vdW": -1.22, "r²SCAN+rVV10": -1.0}, {"member": "Si at 0.0 and 4.5 Å in tetragonal MoSi₂(110)", "rev-vdW-DF2": -2.55, "RPBE": -2.63, "BEEF-vdW": -2.77, "r²SCAN+rVV10": -2.8}, {"member": "Si at 0.0 and 4.6 Å in C54-TiSi₂(131)", "rev-vdW-DF2": -0.8, "RPBE": -0.95, "BEEF-vdW": -1.08}, {"member": "Si at 0.0 and 4.6 Å in NiSi₂(111)", "rev-vdW-DF2": 1.11, "BEEF-vdW": 0.9, "r²SCAN+rVV10": 1.08}, {"member": "Si at 0.0 and 4.9 Å in NiSi(111)", "RPBE": -0.86}, {"member": "Si at 0.0 and 5.0 Å in NiSi(010)", "note": "The state at 1.6 Å has one of the film's atoms 1.4 Å off its site, so its energy includes that rearrangement.", "RPBE": -1.13, "BEEF-vdW": -1.19, "r²SCAN+rVV10": -1.07}, {"member": "Si at 0.0 and 5.1 Å in PtSi(011)", "rev-vdW-DF2": -0.09, "BEEF-vdW": -0.34, "r²SCAN+rVV10": -0.17}, {"member": "Si at 0.0 and 5.4 Å in C49-TiSi₂(021)", "note": "The state at 0.0 Å isn't the lowest that was found. A structure with the guest over 2.4 Å from the site lies 0.06 eV lower, in rev-vdW-DF2 on the structures' mesh, and such structures weren't sought for themselves."}, {"member": "Si at 0.0 and 6.1 Å in CoSi₂(111)", "RPBE": 0.04, "BEEF-vdW": -0.04}, {"member": "Si at 0.4 and 5.4 Å in ScSi(010)", "note": "The state at 5.4 Å may be a magnet, as its test with spin gave no usable energy.", "RPBE": -0.19}, {"member": "Si at 0.6 and 3.5 Å in δ-Ni₂Si(100)", "note": "The clean slab may be a magnet, as its test with spin gave no usable energy. The state at 3.1 Å has a whole plane of the film shifted sideways by 0.3 Å, so its energy may depend on the slab's size.", "rev-vdW-DF2": 0.0, "RPBE": -0.05, "r²SCAN+rVV10": 0.0}, {"member": "Ta at 0.0 and 4.6 Å in Ta(110)", "BEEF-vdW": -0.5}, {"member": "Ta at 0.6 and 3.7 Å in ε-TaN(10-11)", "note": "The state at 0.9 Å has one of the film's atoms 1.3 Å off its site, so its energy includes that rearrangement. The state at 3.7 Å isn't the lowest that was found. A structure with one of the film's atoms moved by over 1.5 Å lies 1.73 eV lower, in rev-vdW-DF2 on the structures' mesh, and such structures weren't sought for themselves.", "rev-vdW-DF2": -3.6, "RPBE": -3.51, "BEEF-vdW": -3.58, "r²SCAN+rVV10": -3.75}, {"member": "Ta at 0.8 and 4.2 Å in TaSi₂(10-12)", "rev-vdW-DF2": -1.38, "RPBE": -1.31, "BEEF-vdW": -1.38, "r²SCAN+rVV10": -1.39}, {"member": "Ta at 1.3 and 4.0 Å in Al₃Ta(110)", "rev-vdW-DF2": 0.06, "BEEF-vdW": 0.07, "r²SCAN+rVV10": 0.03}, {"member": "Ti at 0.0 and 4.5 Å in Ti(0001)", "note": "The clean slab is 0.02 eV lower with spin in rev-vdW-DF2, with a moment of 5.1 μB. Every method's energy includes that gain, and the structure wasn't relaxed with it.", "rev-vdW-DF2": -0.4, "BEEF-vdW": -0.6}, {"member": "Ti at 0.0 and 4.6 Å in C54-TiSi₂(131)", "rev-vdW-DF2": -1.69, "RPBE": -1.64, "BEEF-vdW": -1.69, "r²SCAN+rVV10": -1.74}, {"member": "Ti at 0.2 and 4.2 Å in TiN(100)", "note": "The state at 2.2 Å may be a magnet, as its test with spin gave no usable energy.", "rev-vdW-DF2": -1.52, "RPBE": -1.52, "BEEF-vdW": -1.59, "r²SCAN+rVV10": -1.56}, {"member": "Ti at 0.4 and 5.1 Å in TiSi(210)", "rev-vdW-DF2": -1.49, "RPBE": -1.45, "BEEF-vdW": -1.49, "r²SCAN+rVV10": -1.57}, {"member": "Ti at 1.0 and 4.5 Å in C49-TiSi₂(021)", "rev-vdW-DF2": -1.33, "RPBE": -1.3, "BEEF-vdW": -1.39, "r²SCAN+rVV10": -1.41}, {"member": "Ti at 1.0 and 4.7 Å in C54-TiSi₂(111)", "rev-vdW-DF2": -1.06, "RPBE": -1.06, "BEEF-vdW": -1.07, "r²SCAN+rVV10": -1.14}, {"member": "Ti at 1.3 and 4.0 Å in Al₃Ti(110)", "rev-vdW-DF2": 0.2, "BEEF-vdW": 0.19}, {"member": "Ti at 1.3 and 4.2 Å in γ-TiAl(110)", "RPBE": -0.2, "r²SCAN+rVV10": -0.19}, {"member": "W at 0.0 and 4.4 Å in W(110)", "rev-vdW-DF2": -1.52, "RPBE": -1.56, "BEEF-vdW": -1.64, "r²SCAN+rVV10": -1.59}, {"member": "W at 1.2 and 5.1 Å in tetragonal WSi₂(112)", "r²SCAN+rVV10": -0.9}, {"member": "Zr at 1.1 and 4.6 Å in ZrSi₂(021)", "rev-vdW-DF2": -1.23, "RPBE": -1.16, "BEEF-vdW": -1.29, "r²SCAN+rVV10": -1.24}]}]}